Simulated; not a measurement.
{"formula": "MgAg6Zn5", "space_group": "Immm", "property": "Bader charges", "method": {"name": "r²SCAN, with Bader's analysis of the density", "program": "our DFT code", "known_error": "In our tests on over 100 crystals, our DFT code's and VASP's mean charges of an element differed by 0.01 e in the median, and by about 0.3 e at most, in perchlorates, where our DFT code's match a calculation with all the electrons."}, "notes": ["Sites are numbered by element in the order of the structure's list, and are given only where an element's atoms differ by 0.05 e or more.", "A Bader charge is not an oxidation state: in a salt it's usually smaller, and in an alloy it also counts how the atoms share the space.", "Our own script averages the atoms' charges, and gives any maximum of the density on a bond between two like atoms of a non-metal or metalloid to those atoms.", "Electrons between the atoms, as in an electride, count as an atom's unless the density has a maximum there."], "values": {"mean_charges_e": {"Mg": 1.59, "Ag": -0.47, "Zn": 0.25}, "charges_of_unlike_sites_e": {"Ag1": -0.57, "Ag2": -0.42, "Zn1": 0.23, "Zn2": 0.32, "Zn3": 0.18}, "mean_basin_volumes_Å3": {"Mg": 5.8, "Ag": 19.3, "Zn": 13.7}}, "structure": {"cell": {"a": 4.441, "b": 6.449, "c": 13.283}, "sites": [["Mg", "2a", 0, 0, 0], ["Ag", "4h", 0, 0.2379, 0.5], ["Ag", "8l", 0, 0.2561, 0.171], ["Zn", "2d", 0.5, 0, 0.5], ["Zn", "4i", 0, 0, 0.3323], ["Zn", "4j", 0.5, 0, 0.1603]], "relaxed_in": "r²SCAN", "starting_structure": "a calculated one from the Alexandria database"}, "ground_state": {"method": "r²SCAN", "program": "our DFT code", "energy_above_hull_meV_per_atom": 15, "magnetic_order": "none"}, "run_times": {"this_property": ["Our DFT code, r²SCAN single point with Bader charges (12 atoms, 480 k-points): 15 s on 16 vCPUs (AMD EPYC)."]}}